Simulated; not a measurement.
{"formula": "Nb5Cu4Si4", "space_group": "I4/m", "property": "pair of antisites", "of": {"defect": "Cu and Si on each other's sites", "charge": 0}, "method": {"name": "r²SCAN supercell, relaxed in a fixed cell", "program": "dft", "known_error": "It wasn't checked against measurement; in our tests larger cells changed it by up to 0.52 eV, and may change it by more where the two atoms aren't neighbours or leave their sites."}, "notes": ["Two nearby atoms of unlike elements, from among Cu, Nb and Si, were exchanged in a supercell of 65 atoms that repeats every 10.2 Å, and all atoms were relaxed in the fixed cell.", "An element's sites are numbered in the order in which the structure lists them."], "values": {"energy_to_exchange_two_nearby_atoms_eV": 2.05}, "structure": {"cell": {"a": 10.178, "c": 3.592}, "sites": [["Nb", "2a", 0, 0, 0], ["Nb", "8h", 0.3042, 0.3703, 0], ["Cu", "8h", 0.1035, 0.581, 0], ["Si", "8h", 0.0586, 0.2536, 0]], "relaxed_in": "r²SCAN", "starting_structure": "a measured one from the Crystallography Open Database"}, "ground_state": {"method": "r²SCAN", "program": "dft", "energy_above_hull_meV_per_atom": 0, "magnetic_order": "none"}, "notes_on_the_results": {"notes": ["The cheapest pair is Cu–Si (2.36 Å), whose exchange takes 2.05 eV.", "The mean distance to the atoms that were nearest to each site goes from 2.33 to 2.39 Å with Si on Cu's site (1 Cu and 2 Si) and from 2.44 to 2.44 Å with Cu on Si's site (2 Nb, 1 Si and 2 Cu, which end at 2.30 to 2.59 Å).", "A learned potential (PET-OMat) gave DFT its first guesses, and found no other low minimum by pushing the atoms around this pair, leaving aside any in which it goes back. Also relaxed: Cu–Si (2.32 Å), 0.10 eV higher; Cu–Nb1 (4.39 Å), 0.99 eV higher; Cu–Nb1 (4.49 Å), 1.02 eV higher. Part of that comparison is only on the relaxation's coarser k-points. Further pairs were relaxed only with that potential, which puts Cu–Nb2 (2.96 Å), Cu–Nb2 (2.91 Å), Nb1–Si (2.65 Å) and 3 more higher, though it can misrank them."]}, "run_times": {"this_property": ["The learned potential PET-OMat, relaxations of a supercell with an antisite pair (65 atoms, 10 defect positions): 45 s on 16 vCPUs (AMD EPYC).", "r²SCAN relaxation in a fixed cell (65 atoms, 16 k-points, 4 steps): 5 s on one H100 GPU.", "r²SCAN relaxation in a fixed cell, 3 runs (65 atoms, 16 k-points): from 37 s (4 steps) to 70 s (6 steps) on 16 vCPUs (Intel Xeon), summing to 2.8 min.", "r²SCAN relaxation in a fixed cell (65 atoms, 16 k-points, 6 steps): 2.7 min on 4 vCPUs (Intel Xeon 6975P-C).", "r²SCAN single point, 5 runs (65 atoms): from 5 s (16 k-points, spin-polarised) to 8 s (144 k-points) on one H100 GPU, summing to 30 s.", "r²SCAN single point, 4 runs (65 atoms): from 1.8 min (16 k-points, spin-polarised) to 11 min (144 k-points) on 16 vCPUs (Intel Xeon), summing to 19 min.", "r²SCAN single point, 3 runs: from 9 s (13 atoms, 80 k-points) to 3.7 min (13 atoms, 720 k-points) on 4 vCPUs (Intel Xeon 6975P-C), summing to 7.2 min.", "Together these used 6.6 vCPU-hours and 35 s of an H100.", "Its runs, timed or not, include those on the perfect crystal."]}}